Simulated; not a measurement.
{"defect": "a dangling bond on Si, backed by one Ge, one O and one Si", "passivant": "H", "place": "0.7 Å into the Si₀.₅Ge₀.₅ from interface 2, strained Si₀.₅Ge₀.₅(001) under SiO₂", "stack": "SiO₂ on strained Si₀.₅Ge₀.₅(001)", "series": ["one dangling bond's passivants (at H111, a dangling bond on Si, backed by one Ge, one O and one Si) in a stack of SiO₂ on strained Si₀.₅Ge₀.₅(001), by the passivant", "H on the dangling bonds in a stack of SiO₂ on strained Si₀.₅Ge₀.₅(001)", "H, at the dangling bond that H111 leaves in a stack of SiO₂ on Si(001) (model 3), and in stacks of the same bonding, by the channel's share of Ge"], "model": "The clean cell has 208 atoms and is 10.9 × 10.9 Å in the plane. It repeats 18 Å of Si₀.₅Ge₀.₅ and 12 Å of amorphous SiO₂, with no vacuum. In the plane the Si₀.₅Ge₀.₅ has r²SCAN's lattice constant of Si (a = 5.444 Å). The alloy is ordered, but its atoms that bond to the film's anions are all Si, and so are those that bear H. Its band edges are those of a 16-atom cell, which in r²SCAN lay within 0.06 eV (about 10% of the gap) of the mean of six random 64-atom ones. The film is one small, fully bonded network of about 2.2 g/cm³, which stands in for the glass. The channel's atoms with one, two and three bonds to O number 2, 5 and 2 at interface 1, and 2, 5 and 0 at interface 2. The cell has the bonds of a model of SiO₂ on Si(001). That is one of 48 networks that were annealed by switching bonds under a model of springs, with six H atoms on chosen sorts of site. The learned potential PET-MAD relaxed the lowest, and r²SCAN chose among eight for a low energy, a clean gap, a small field in the channel and a usual density. The cell was aged until 47 anneals and pushes with PET-MAD proposed nothing that r²SCAN put 0.01 eV lower. r²SCAN then relaxed its atoms and its period. A real interface has many local structures, and this is only one. The disorder of so small a cell leaves a built-in field of about 0.5 V/nm in the film, in HSE06, which shifts its levels with depth.", "method": "Plane-wave PAW DFT in our DFT code, with waves that fade out about a cutoff of 510 eV and end at 561, the one k-point (¼, ¼, ¼) and 0.01 eV of Gaussian smearing. The meta-GGA r²SCAN and the screened hybrid HSE06 each relaxed all the atoms, at a fixed lattice. The learned potential PET-MAD, which knows no charge, relaxed 11 starts of the bare defect and 13 with the passivant, and proposed their forms. Rough neutral single points, and then the relaxed states' orbitals, suggested which charges could be stable with the Fermi level between about -1.6 and 2.5 eV on HSE06's scale below. No charge past ±4 was tried, nor past ±2 in a cell that differs from the clean one only by an O atom or an added H. r²SCAN relaxed the likeliest forms, and any that were built by rule, with the charge +1, 0 or −1 when bare and 0 with the passivant. In each charge that the passivated one held, it also relaxed any new form among the lowest two that another learned potential found from those forms and 32 or more distortions. HSE06 relaxed the lowest of them, and further starts. Each charge's lowest state was then solved again with a free spin and a search for lower electronic states. A charge counts only if it stays at the defect, and its periodic images are removed by this study's own solution of Komsa and Pasquarello's model for layered dielectrics. The single points are only of the charges that HSE06 holds. So small a cell can't show a shallow level. A layer's band edges are calculated apart, in the same functional on a k-mesh, and lined up by the potential at its inner atoms. They are the bulk material's, and lack a thin layer's confinement, though a monolayer's are those of the lone sheet. A crystal's have r²SCAN's shift from spin–orbit coupling, which nothing else has, and a glass's lie in the tails of its bands. No energy has vibrations or temperature.", "known_errors": "Against 10 measured activation energies of H₂'s reaction with dangling bonds and of the H's loss, with zero-point terms, HSE06 was 0.35 eV off on average (16% of their size). That missed our marks, but beat predicting no change between like cases. The others' mean misses were: HISS 0.36 eV (17%), r²SCAN 0.39 eV (18%). At the Si and Ge of a channel, its barriers counted from H₂ in the gas were on average 0.33 eV too low (21%), and its energies to free an H atom 0.48 eV too high (18%). Some of the measured barriers count from H₂ dissolved in the oxide, which could move that first error by 0.1 eV (6%) either way. Those are all in Si, SiGe, SiC or SiO₂, and no other material's, passivant's or step's energy was checked. r²SCAN's anharmonic X–H stretches were on average 2.6% from 12 measured ones, some of them on free surfaces. That failed our check, as it did no better between like cases than predicting no change. Against 10 measured levels of dangling bonds at Si and SiC under SiO₂, HSE06 was 0.58 eV off on average (28% of the gap). That failed our check, as it did no better between like cases than predicting no change. On Si its +1/0 levels were on average 0.31 eV too low (28%), and its 0/−1 levels 0.13 eV too high (12%). On SiC those of a C adatom over a second-layer C, which may not be the measured centre, were 2.01 eV too high (62%). Against 46 measured levels of main-group defects in bulk crystals, placed in the middle of such stacks' channels, HSE06 gave a value for 43, and was 0.13 eV off on average (7% of the gap). That missed our marks, but beat predicting no change between like cases. Against 24 measured levels of transition metals placed likewise, HSE06 was 0.18 eV off on average (13% of the gap). That passed our check. Against 9 measured levels in insulators, which are less surely assigned, HSE06 gave a value for 7, and was 0.54 eV off on average (8% of the insulator's calculated gap), mostly too low. That missed our marks, but beat predicting no change between like cases. Against 36 measured valence offsets at insulators, HSE06 was 0.73 eV off on average (36% of their size), mostly too low. That missed our marks, but beat predicting no change between like cases. HSE06's isotropic hyperfine couplings were a median of 22% from 9 measured ones. That missed our marks, but beat predicting no change between like cases. This stack's HSE06 barrier for electrons from Si₀.₅Ge₀.₅ into amorphous SiO₂, as a mean over its interfaces, is 0.70 eV (23%) under one laboratory's measurement. A 4×4 k-mesh moved r²SCAN's formation energies of seven defects by up to 0.03 eV (about 1%) in a stack on Si that is 12 Å wide, and a Si vacancy's by 0.18 eV (about 5%) in one of 11 Å. The search for forms had one round unless the method says two, and it can miss a lower one, above all in a glass. After one round, a harder search put some charge over 0.1 eV lower in r²SCAN in 18 of 70 random defects, by 0.55 eV on average (19% of those formation energies) and up to 1.3. After two, a third round did so in 8 of 50 others, by 0.47 eV on average (23% of those formation energies) and up to 1.0. A state with fewer than two unpaired electrons had our DFT code's light search for lower electronic states, and its standard one lowered none of 180 such states. In 139 defects, VASP's r²SCAN levels on the same structures differed by 0.02 eV on average (0.8% of the first layer's HSE06 gap). In 73 cases drawn at random, a wider search from another seed found a passivated form over 0.1 eV lower in r²SCAN for 21, by up to 3.44 eV (74% of its binding energy). In 69 cases, VASP's r²SCAN binding energy on the same structures differed by 0.03 eV on average (0.5%).", "notes": ["The passivated site is the clean stack's own, which was built round this H.", "In each charge the search preferred forms in which the passivant stays as a cap on that atom. One with other bonds can be lower.", "The lone interstitial: In HSE06's charge +1 it brings the new bonds Si55–H209 and Ge61–H209. In HSE06's charge −1 it brings the new bond Si55–H209.", "Bare: At a level outside the gap of Si₀.₅Ge₀.₅, one of the two charges would in time give its carrier to those bands. It stays at the defect here, since this thin cell's gap is wider or its own atoms hold it.", "With the passivant: No other charge was run, as no form had an orbital at the defect that could take one in that range. This cell can't show a shallow level."], "conventions": "Edges, levels and orbitals count from each functional's own valence edge of Si₀.₅Ge₀.₅, where that layer comes nearest to the bare defect, though a lone interstitial inside that layer counts from the edge at its own place. A built-in field makes that edge vary with depth, which moves any energy that changes the charge. A binding energy is what it takes to remove the passivant, and a reaction energy is negative where passivation gives energy off. An energy at an edge or at mid-gap has the Fermi level there in Si₀.₅Ge₀.₅, and each defect in its lowest held charge. Atoms keep their numbers in the clean stack, added ones follow those, and z runs across the layers. Each near atom is at its periodic image nearest the defect, so a bond may cross the cell's edge. An IAO charge is an atom's charge in our DFT code's intrinsic atomic orbitals.", "band_edges_eV": {"HSE06": {"Si₀.₅Ge₀.₅": {"valence": 0.0, "conduction": 0.74}, "amorphous SiO₂": {"valence": -4.68, "conduction": 2.8}}, "HISS": {"Si₀.₅Ge₀.₅": {"valence": 0.0, "conduction": 0.98}, "amorphous SiO₂": {"valence": -5.21, "conduction": 3.33}}, "TASK": {"Si₀.₅Ge₀.₅": {"valence": 0.0, "conduction": 0.72}, "amorphous SiO₂": {"valence": -4.43, "conduction": 4.07}}, "r²SCAN": {"Si₀.₅Ge₀.₅": {"valence": 0.0, "conduction": 0.42}, "amorphous SiO₂": {"valence": -4.05, "conduction": 2.32}}, "G₀W₀ from HSE06, in the bulk crystal, on HSE06's scale, with no like correction to the defect's levels": {"known_error": "G₀W₀'s edges aren't shown to be better than the hybrids'. It has no vertex terms or vibrations, its gap of Si is 1.41 eV, or 26% over the 1.12 measured at room temperature, and a start from r²SCAN made seven crystals' gaps 6 to 15% narrower.", "Si₀.₅Ge₀.₅": {"valence": -0.55, "conduction": 0.43}}}, "binding_energy_eV": {"against a free H atom": {"with both in charge 0": {"HSE06": 3.32, "HISS": 3.39, "r²SCAN": 3.35}, "at the valence edge": {"HSE06": 3.21, "HISS": 3.18, "r²SCAN": 3.35}, "at mid-gap": {"HSE06": 3.32, "HISS": 3.39, "r²SCAN": 3.35}, "at the conduction edge": {"HSE06": 3.32, "HISS": 3.39, "r²SCAN": 3.35}}, "against interstitial H, as found at one place 8.4 Å into the Si₀.₅Ge₀.₅": {"at the valence edge, where HSE06 gives that the charge +1": {"HSE06": 2.27, "r²SCAN": 2.5}, "at mid-gap, where HSE06 gives that the charge −1": {"HSE06": 2.48, "r²SCAN": 2.38}, "at the conduction edge, where HSE06 gives that the charge −1": {"HSE06": 2.11, "r²SCAN": 2.17}}}, "reaction_energy_at_mid-gap_eV": {"exchanging atoms with H₂ molecules": {"HSE06": -1.05, "HISS": -1.12, "r²SCAN": -1.01}}, "effect on the gap of Si₀.₅Ge₀.₅": {"bare, it has a deep level in the gap; with the passivant, it is neutral across the gap": ["HSE06", "HISS"], "bare, it is neutral across the gap; with the passivant, it is neutral across the gap": ["r²SCAN"]}, "lowest_held_charges_as_the_Fermi_level_rises_through_that_gap": {"bare": {"HSE06": ["+1", "0"], "HISS": ["+1", "0"], "TASK": ["0"], "r²SCAN": ["0"]}, "passivated": {"HSE06": ["0"], "HISS": ["0"], "r²SCAN": ["0"]}}, "charge_transition_levels_eV": {"bare": {"+1/0": {"HSE06": 0.11, "HISS": 0.21, "TASK": -0.09, "r²SCAN": -0.12}, "0/−1": {"HSE06": 0.86, "HISS": 1.21, "TASK": 0.89, "r²SCAN": 0.64}}, "passivated": "No deep level was found."}, "agreement_of_the_functionals": {"spread_of_the_binding_energy_at_mid-gap": "0.07 eV, or 2% of HSE06's binding energy", "all_give_the_reaction_with_the_elements_one_sign": true, "all_give_one_effect_on_the_gap": false}, "bare_at_mid-gap_in_HSE06": [{"charge": "0", "net_spin_moment_mu_B": 1, "atoms": [{"atom": "Si1", "bonds_angstrom": {"O154": 1.634, "Si10": 2.318, "Ge9": 2.366}, "bond_angles_degrees": [108.7, 110.7, 115.5], "iao_charge": 0.57, "iao_charge_in_the_clean_stack": 0.71}], "largest_move_of_a_host_atom_angstrom": {"within 5 Å": 0.4, "beyond": 0.08}, "hirshfeld_spins": {"Si1": 0.53}, "hyperfine_couplings_MHz": [{"atom": "Si1", "isotope": "Si-29", "isotropic": -521.4, "principal_values": [-650.7, -459.2, -454.2]}, {"atom": "O187", "isotope": "O-17", "isotropic": -45.3, "principal_values": [-54.1, -40.9, -40.8]}, {"atom": "O154", "isotope": "O-17", "isotropic": -23.2, "principal_values": [-43.7, -13.4, -12.5]}, {"atom": "Si10", "isotope": "Si-29", "isotropic": -32.4, "principal_values": [-43.0, -28.7, -25.5]}], "localised_orbitals": [{"eV": -0.3, "spin": "up", "filling": 1.0, "share_on_the_near_atoms": 0.79, "largest_shares": {"Si1": 0.39, "Ge9": 0.07, "Si10": 0.07, "O154": 0.06}}], "included_correction_for_periodic_images_eV": 0.0}], "passivated_in_HSE06": [{"charge": "0", "net_spin_moment_mu_B": 0, "atoms": [{"atom": "Si1", "bonds_angstrom": {"H111": 1.459, "O154": 1.636, "Si10": 2.336, "Ge9": 2.362}, "bond_angles_degrees": [105.6, 105.7, 107.2, 107.9, 114.7, 116.0], "iao_charge": 0.71, "iao_charge_in_the_clean_stack": 0.71}, {"atom": "H111", "bonds_angstrom": {"Si1": 1.459}, "iao_charge": -0.11, "iao_charge_in_the_clean_stack": -0.11}], "distances_across_the_defect_angstrom": {"Si1–H111": 1.46}, "largest_move_of_a_host_atom_angstrom": {"within 5 Å": 0.0, "beyond": 0.01}, "included_correction_for_periodic_images_eV": 0.0, "near_atoms_angstrom": {"Si1": [-0.3, -0.45, 0.49], "H111": [0.3, 0.45, -0.49], "O154": [-1.22, -1.49, -0.37], "Ge9": [-1.51, 0.96, 1.96], "O187": [2.24, 1.33, -0.63], "Si10": [1.18, -1.7, 1.79], "O178": [0.97, 0.8, -2.9], "Si129": [-2.05, -1.95, -1.67], "Si133": [2.41, 1.01, -2.21], "O156": [-2.16, 2.66, -0.6], "O189": [-2.72, -0.65, -2.38], "Si2": [2.78, 2.49, 0.41], "Si6": [-3.07, 2.11, 0.63], "O207": [-0.55, 2.94, -2.63], "Si4": [2.31, -3.24, 0.42], "Si142": [-0.13, 1.74, -3.62], "O202": [3.21, -0.36, -2.46], "Si19": [-0.14, -3.01, 3.22], "Ge22": [-2.89, -0.41, 3.34]}}], "hydrogen's_vibrations_in_r²SCAN": {"charge": "0", "stretches_with_only_that_bond's_atoms_moving_per_cm": [{"bond": "Si1–H111", "length_angstrom": 1.461, "with_H": {"harmonic": 2368, "anharmonic_fundamental": 2313}, "with_D": {"harmonic": 1704, "anharmonic_fundamental": 1675}}], "harmonic_modes_of_its_H_with_all_other_atoms_held_per_cm": [619, 784, 2334], "their_zero_point_energy_eV": {"H": 0.232, "D": 0.164}}, "run_times": ["r²SCAN relaxation in our DFT code, 40 runs (207 to 209 atoms): 57 to 753 s each on 16 vCPUs (AMD EPYC, AMD EPYC 9755, Intel Xeon).", "search of the defect's forms with the learned potential PET-MAD, 4 runs (207 to 209 atoms): 194 to 238 s each on 16 vCPUs (AMD EPYC, Intel Xeon).", "r²SCAN single point with a search for lower states in our DFT code, 8 runs (207 to 209 atoms): 113 to 232 s each on 16 vCPUs (AMD EPYC, AMD EPYC 9755, AMD EPYC 9R45, Intel Xeon).", "r²SCAN rough single points on the proposed forms in our DFT code, 9 runs (207 to 209 atoms): 30 to 283 s each on 16 vCPUs (AMD EPYC, AMD EPYC 9R45, Intel Xeon, Intel Xeon 6975P-C).", "HSE06 relaxation in our DFT code, 6 runs (208 to 209 atoms): 292 to 1,694 s each on 16 vCPUs (AMD EPYC, AMD EPYC 9755, Intel Xeon).", "HSE06 single point with a search for lower states in our DFT code, 4 runs (207 to 208 atoms): 31 to 36 s each on one H200.", "HSE06 relaxation in our DFT code, 3 runs (207 atoms): 15 to 24 s each on one H200.", "HISS single point with a search for lower states in our DFT code, 3 runs (207 atoms): 49 to 57 s each on one H200.", "HISS single point with a search for lower states in our DFT code (208 atoms): 64 s on one H100.", "TASK single point with a search for lower states in our DFT code, 4 runs (207 to 208 atoms): 99 to 264 s each on 16 vCPUs (AMD EPYC, Intel Xeon).", "relaxations with a learned potential, and not DFT, 7 runs (208 to 209 atoms): 6 to 10 s each on one shared H100.", "HSE06 single point with a search for lower states in our DFT code, 4 runs (208 to 209 atoms): 529 to 1,059 s each on 32 vCPUs (AMD EPYC, Intel Xeon).", "HISS single point with a search for lower states in our DFT code (208 atoms): 540 s on 32 vCPUs (AMD EPYC).", "r²SCAN displacements of hydrogen in our DFT code (208 atoms): 329 s on 16 vCPUs (AMD EPYC).", "r²SCAN relaxation in our DFT code, 2 runs (209 atoms): 12 to 13 s each on one H100.", "r²SCAN single point with a search for lower states in our DFT code (209 atoms): 14 s on one H100.", "HSE06 relaxation in our DFT code (209 atoms): 15 s on one H100."]}